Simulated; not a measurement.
{"formula": "TlCr(SeO4)2", "space_group": "P-3", "property": "electric field gradients and quadrupole couplings", "method": {"name": "r²SCAN", "program": "dft", "known_error": "In our tests on 74 crystals, none a known magnet or with a U, 83 quadrupole couplings lay typically 10% from the measured ones, but small ones can be far off, and in four salts with nearly degenerate d orbitals Fe's Mössbauer splittings were mostly 1.6 to 3 times too large."}, "notes": ["The gradients are for atoms at rest. Vzz is the tensor's principal value of largest size. A coupling is the size of eQVzz/h, for the isotope's tabulated quadrupole moment Q (Stone, IAEA, INDC(NDS)-0833, 2021). A site's number counts its element's sites in the structure's order.", "Spin–orbit coupling is left out, which can move the gradients at and beside Tl. In our tests it moved some heavy elements' by next to nothing, and Bi's in Bi₂Se₃ by over half.", "We haven't compared a gradient at Tl with measurement, so the known error doesn't cover it.", "The gradients are those of the magnetic state, whose order, uneven filling of the orbitals or slight distortion can give a site a gradient or an asymmetry that the structure's symmetry forbids. Where it makes a site's atoms differ, the largest is given. An NQR line leaves out the hyperfine field of that order, which would split it.", "The remaining notes are on the crystal's structure and ground state.", "r²SCAN can choose the wrong magnetic order, or give one to a crystal that really has none."], "caution": "The crystal's structure or ground state is in some doubt; see the notes after the results.", "values": {"sites": {"Tl": {"Vzz_1e21_V_per_m2": 7.28, "asymmetry": 0.0}, "Cr": {"Vzz_1e21_V_per_m2": -1.18, "asymmetry": 0.03, "isotope": "53Cr", "quadrupole_coupling_size_MHz": 4.27, "highest_NQR_line_MHz": 2.13}, "Se": {"Vzz_1e21_V_per_m2": -6.67, "asymmetry": 0.0}, "O1": {"Vzz_1e21_V_per_m2": 17.8, "asymmetry": 0.0, "Vzz_axis": "along c (towards a neighbouring Se)", "isotope": "17O", "quadrupole_coupling_size_MHz": 11.0, "highest_NQR_line_MHz": 3.3}, "O2": {"Vzz_1e21_V_per_m2": 17.4, "asymmetry": 0.26, "Vzz_axis": "towards a neighbouring Se", "isotope": "17O", "quadrupole_coupling_size_MHz": 10.8, "highest_NQR_line_MHz": 3.19}}}, "structure": {"cell": {"a": 4.945, "c": 8.528}, "sites": [["Tl", "1a", 0, 0, 0], ["Cr", "1b", 0, 0, 0.5], ["Se", "2d", "1/3", "2/3", 0.2998], ["O", "2d", "1/3", "2/3", 0.1097], ["O", "6g", 0.0323, 0.3342, 0.3616]], "relaxed_in": "r²SCAN", "starting_structure": "a calculated one, made by putting other elements into a structure from the Materials Project or the Crystallography Open Database and relaxing it with the learned potential PET-OMat"}, "ground_state": {"method": "r²SCAN", "program": "dft", "energy_above_hull_meV_per_atom": 8, "magnetic_order": "antiferromagnetic", "kind_of_order_is_decided_in_this_method": false}, "notes_on_the_results": {"notes": ["By Löwdin's projections, O1's p orbital along the axis of Vzz holds 1.34 electrons, and the two across it 1.78 each on average; O2's p orbital along the axis of Vzz holds 1.37 electrons, and the two across it 1.80 each on average. These counts move charge from anions to cations, so they compare only between sites with like neighbours, and to about 0.03 electron. In our tests such counts followed large changes of a gradient, but not always those of about 10%.", "The remaining notes are on the crystal's structure and ground state.", "The magnetic order is undecided, since the lowest states are too close to rank with confidence.", "Without a U, the gap in r²SCAN of a compound with moments on an open d shell can be several times too narrow."]}, "run_times": {"this_property": ["r²SCAN single point with electric field gradients (24 atoms, 144 k-points, spin-polarised): 17 s on 16 vCPUs (AMD EPYC).", "r²SCAN single point (24 atoms, 144 k-points, spin-polarised): 66 s on 16 vCPUs (Intel Xeon).", "Together these used 22 vCPU-minutes."]}}